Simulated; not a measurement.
{"formula": "Nb2Ge", "space_group": "Pnma", "property": "relaxed structure and formation energy", "method": {"name": "r²SCAN", "program": "dft", "known_error": "On alloys and other crystals with few anions or none in our tests, it missed measured formation enthalpies by 0.05 eV per atom and volumes by 1.5% on average. Its competing phases and elements may have used one too. Put on one zero, their energies agreed within 0.13 meV per atom in nine of ten, but about one magnetic run in fifty ended in another state."}, "notes": ["A learned potential took the relaxation's first steps, and DFT finished it. No distortion of lower symmetry was looked for, except any that an order of spins or orbitals brings, so the crystal may be unstable against one.", "The hull is built from a list of measured and predicted phases of these elements, in the same method. Most of those were relaxed by a learned potential and then loosely by DFT, which in a few left the potential's cell as it was.", "In our tests the cohesive energies of 22 transition metals missed by 0.4 eV per atom on average, and a compound carries its elements' errors in proportion.", "The states at the Fermi level are averaged over about 0.1 eV.", "A label such as Nb1 counts that element's sites, in the structure's order.", "The formation energy is relative to bcc Nb and diamond Ge.", "Our list of phases has no other structure of this formula, so none was compared."], "values": {"formation_energy_eV_per_atom": -0.511, "energy_above_hull_meV_per_atom": 0, "cohesive_energy_eV_per_atom": 6.09, "band_gap_eV": 0.0, "states_at_fermi_level_per_eV_per_atom": 0.37, "unenhanced_sommerfeld_coefficient_mJ_per_K2_per_mol_of_atoms": 0.87, "density_g_per_cm3": 8.36, "volume_Å3_per_atom": 17.12, "magnetic_order": "none", "dimensions_of_bonding": 3, "is_polar": false, "nearest_neighbours_Å": {"Nb–Ge": 2.6}, "neighbours": {"Nb1": "5 Ge (2 at 2.69, 2 at 2.78 and 1 at 2.96 Å) and 10 Nb at 2.93 to 3.54 Å", "Nb2": "4 Ge (2 at 2.60, 1 at 2.63 and 1 at 2.76 Å) and 10 Nb at 2.79 to 3.54 Å", "Ge": "9 Nb at 2.60 to 2.96 Å"}, "shortest_distances_of_other_pairs_Å": {"Ge–Ge": 3.54}, "lowest_mixture_of_other_formulas": [{"formula": "Nb5Ge3", "space_group": "I4/mcm", "share_of_atoms": 0.667, "formation_energy_eV_per_atom": -0.555, "structure_is_from": "Alexandria"}, {"formula": "Nb3Ge", "space_group": "P4_2/n", "share_of_atoms": 0.333, "formation_energy_eV_per_atom": -0.376, "structure_is_from": "the Materials Project"}], "energy_above_that_mixture_meV_per_atom": -16}, "measured": ["Measured on GeNb2 (phase not stated): band gap 0 eV (a metal, no gap)."], "structure": {"cell": {"a": 6.821, "b": 3.545, "c": 8.497}, "sites": [["Nb", "4c", 0.0491, 0.25, 0.1714], ["Nb", "4c", 0.1369, 0.25, 0.5629], ["Ge", "4c", 0.2444, 0.25, 0.8605]], "relaxed_in": "r²SCAN", "before_relaxation": {"source": "a calculated one from the Alexandria database", "space_group": "Pnma", "cell": {"a": 6.882, "b": 3.549, "c": 8.547}, "sites": [["Nb", "4c", 0.0479, 0.25, 0.17], ["Nb", "4c", 0.1367, 0.25, 0.5631], ["Ge", "4c", 0.245, 0.25, 0.8599]]}}, "notes_on_the_results": {"notes": ["The relaxed crystal is itself among the listed phases, one from Alexandria.", "No lower state came from starting with parallel spins."]}, "run_times": {"relaxation_and_ground_state": ["The learned potential PET-MAD, first guess at the structure, which DFT may not use (12 atoms): 9 s on 4 vCPUs (AMD EPYC).", "r²SCAN single point, 5 runs (12 atoms): from 11 s (168 k-points, light settings) to 24 s (400 k-points) on 4 vCPUs, summing to 82 s.", "r²SCAN relaxation (12 atoms, 192 k-points, 6 steps): 35 s on 4 vCPUs (Intel Xeon 6975P-C).", "r²SCAN single point with band energies (12 atoms, 240 k-points, bands at 191 k-points): 64 s on 4 vCPUs (Intel Xeon Platinum 8488C).", "Together these used 13 vCPU-minutes."]}}